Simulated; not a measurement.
{"step": "RuHCl3* → RuCl3* + H*", "face": "Ru(0001)", "about": "Part of a network of reactions for the thermal atomic layer deposition of Ru on itself. The slab was cut from the crystal at rev-vdW-DF2's lattice (a = 2.711, c = 4.276 Å), and is 6.4 Å thick, with its lowest 50% of atoms held. In rev-vdW-DF2's tests of this slab with Cl, CO and an adatom, a finer k-mesh than the energies' moved an energy of adsorption by up to 0.01 eV (0.5%), a wider cell (where the site was the same) by 0.01 eV (0.6%), and more held layers by 0.07 eV (3.3%), where the percentages are of those energies' mean size.", "method": "Plane-wave PAW DFT in our DFT code. rev-vdW-DF2 made the structures and vibrations, from starts that learned potentials proposed, and r²SCAN+rVV10, optB88-vdW and RPBE are single points on those structures. optB88-vdW is close kin to rev-vdW-DF2, so their agreement shows little, and RPBE has no dispersion, so it binds large fragments too weakly. A star marks what is adsorbed. Each fragment is alone in its cell on a clean face, where a film that grows is crowded and rough. Energies are electronic, with no zero-point energy unless they say so. The slab is Ru64, with its lowest 32 atoms held, in a cell of 1.02 nm² by 22.5 Å, with a dipole correction. Its k-mesh is 2×2 shifted for structures and 3×3 shifted for energies, which are extrapolated from a Gaussian smearing of 0.2 eV. Each energy had a search for lower electronic states. rev-vdW-DF2's also tested for a magnet, and the other methods have spin only where it found one. Wavenumbers are with the slab held still, so by the reduced mass the stretch of a bond to one of its atoms is too low, by up to about half where that atom is much the lighter. Reactants and products are each at their lowest found, and apart, from runs that aren't among those timed here. Atoms count as bonded within 1.22 times the sum of their covalent radii plus 0.1 Å, and hollows of different stacking aren't told apart.", "search": "The learned potential PET-MAD began 18 scans and 40 guesses with the bonds half made, and refined the lowest, which it also tried at 24 other places. Another learned potential climbed from 32 copies of the lowest tops. DFT tried 2 of the lowest paths, and a lower one may exist. Moves between sites and conformers are taken to be faster than the step. One calculator jumped between all these structures, which is the likely cause of any warning on its trajectory's energy.", "known_errors": ["Against 15 barriers of small molecules on Ru, Rh, Ir and NiAl, derived from measurements (three are those of functionals that match molecular beams, one of them RPBE), the mean absolute error was 0.41 eV (46% of the mean size) in rev-vdW-DF2, 0.50 (55%) in r²SCAN+rVV10, 0.35 (39%) in optB88-vdW and 0.16 (18%) in RPBE. On average rev-vdW-DF2 put the 7 from the gas 0.56 eV (77%) too low, the 5 splittings on the surface 0.29 eV (31%) too low and the 3 recombinations 0.28 eV (22%) too high. In rev-vdW-DF2, 29 differences between them of over 0.2 eV (0.87 on average) were 58% off, and 86% had the right sign. So rev-vdW-DF2 missed our pass mark (0.2 eV and 25%, with differences under 50% off and 85% right in sign). RPBE met it. Trends between faces are barely tested. No measured case had a halogen, a precursor or a large ligand, or was on Mo or a silicide.", "In all 26 whole reactions that were checked against tabulated enthalpies (of metal halides, carbonyls and RuO₄), all four methods put the way from the gaseous precursor to the film too far uphill, by a mean 1.6 to 1.9 eV a molecule (47% to 57% of the mean size). Their spread doesn't show this error, and how it's shared among the steps is unknown.", "A random 162 steps were searched again on PET-MAD alone, about three times as hard and from another seed. In rev-vdW-DF2 its top was over 0.1 eV lower (about 14% of a typical barrier) in 24, and that much higher in 11. Only 10 of the lower ones were converged saddles that lead to the products, and those were at most 0.5 eV lower.", "As a test of the program alone, VASP made r²SCAN+rVV10 single points on the same structures for 1099 steps of smaller fragments without spin. Its barriers differed from our DFT code's by a mean 0.004 eV (0.6% of their mean size), and by at most 0.03."], "outcome": "The top is a saddle that was converged on DFT's forces, with a negative curvature along its mode. DFT relaxations from its two sides gave the structures before and after it. Those could stop at 0.05 eV/Å, so either may be a shelf and no true minimum.", "top_above_the_reactants_eV": {"rev-vdW-DF2": 0.46, "r²SCAN+rVV10": 0.55, "optB88-vdW": 0.47, "RPBE": 0.46, "range": "0.09 eV, 19% of their mean size (0.09 eV without RPBE)"}, "reaction_energy_eV": {"rev-vdW-DF2": 0.18, "r²SCAN+rVV10": 0.3, "optB88-vdW": 0.2, "RPBE": 0.16, "range": "0.14 eV, 67% of their mean size (0.12 eV without RPBE)", "signs": "agree"}, "rates": {"about": "By transition-state theory, at kT/h over the highest in free energy of the top and the two sides, with no tunnelling, diffusion or count of equivalent paths. Where two fragments meet, a constant is per site, and is to be multiplied by both coverages. The adsorbate's atoms vibrate harmonically on a rigid slab, with imaginary modes and those under 50 cm⁻¹ raised to that, which understates the entropy of what is loosely bound.", "°C": [200, 300, 400], "forward": {"rev-vdW-DF2_zero_point_change_to_the_top_eV": -0.08, "rev-vdW-DF2_prefactor_over_the_top_at_300_°C_per_s": "4.5e+13", "log10_rate_constant_per_s": {"rev-vdW-DF2": [9.5, 10.3, 10.9], "r²SCAN+rVV10": [8.5, 9.5, 10.2], "optB88-vdW": [9.3, 10.2, 10.8], "RPBE": [9.4, 10.3, 10.8], "range": [1.0, 0.8, 0.7], "range_without_RPBE": [1.0, 0.8, 0.7]}}, "backward": {"rev-vdW-DF2_zero_point_change_to_the_top_eV": -0.04, "rev-vdW-DF2_prefactor_over_the_top_at_300_°C_per_s": "9.9e+12", "log10_rate_constant_per_s": {"rev-vdW-DF2": [10.4, 11.0, 11.3], "r²SCAN+rVV10": [10.7, 11.1, 11.5], "optB88-vdW": [10.5, 11.0, 11.3], "RPBE": [10.1, 10.7, 11.1], "range": [0.6, 0.4, 0.4], "range_without_RPBE": [0.3, 0.1, 0.2]}}}, "in_rev-vdW-DF2": {"apart": {"RuHCl3*": "Ru to 3 Ru; Cl to 2 Ru (×2); Cl to 1 Ru; H to 1 Ru", "RuCl3*": "Ru to 3 Ru; Cl to 1 Ru (×2); Cl to 2 Ru", "H*": "H to 3 Ru"}, "along_the_path": {"before": {"eV_against_the_top_on_the_structures_mesh": -0.36, "parting_Ru1–H5_Å": 1.7, "bonded": "Ru to 3 Ru; Cl to 2 Ru (×2); Cl to 1 Ru; H to 1 Ru"}, "top": {"eV_against_the_top_on_the_structures_mesh": 0.0, "parting_Ru1–H5_Å": 2.5, "bonded": "Ru to 3 Ru; Cl to 2 Ru; Cl to 1 Ru (×2); H to 1 Ru"}, "after": {"eV_against_the_top_on_the_structures_mesh": -0.15, "parting_Ru1–H5_Å": 3.19, "bonded": "Ru to 3 Ru; Cl to 2 Ru; Cl to 1 Ru (×2); H to 3 Ru"}}, "at_the_top": {"bonds_to_the_slab_Å": {"Ru1–Ru(s)": [2.53, 2.62, 2.7], "Cl2–Ru(s)": [2.53, 2.6], "Cl3–Ru(s)": [2.48], "Cl4–Ru(s)": [2.44], "H5–Ru(s)": [1.7]}, "own_bonds_Å": {"Ru1–Cl2": 2.4, "Ru1–Cl3": 2.37, "Ru1–Cl4": 2.43}, "bader_charge_e": -1.04, "bader_charges_e": {"Ru1": 0.48, "Cl2": -0.44, "Cl3": -0.44, "Cl4": -0.44, "H5": -0.19}, "work_function_eV": {"clean": 5.3, "with_it": 5.09}, "d_band_centre_of_the_bonded_atoms_when_clean_eV": -1.46, "largest_move_of_a_slab_atom_Å": 0.07, "wavenumbers_cm-1": "555i 40 55 68 76 113 170 179 189 200 211 230 257 259 1619", "structure_Å": "Ru1 0.00 0.00 2.10; Cl2 1.36 -1.98 2.15; Cl3 -0.75 2.24 2.28; Cl4 -2.11 -1.18 2.36; H5 2.12 1.14 1.45; Ru(s) -0.03 -1.67 -0.02; Ru(s) -1.36 0.62 -0.06; Ru(s) 1.32 0.65 0.04; Ru(s) 2.69 -1.72 0.02; Ru(s) -0.05 3.01 0.03; Ru(s) -2.75 -1.70 0.07"}}, "run_times": ["a search for a fragment's poses with the learned potential PET-MAD (69 atoms): 404 s on 16 vCPUs (AMD EPYC).", "a search for a step's saddles with the learned potential PET-MAD (69 atoms): 1,156 s on 16 vCPUs (Intel Xeon).", "rev-vdW-DF2 search for a saddle and its ends in our DFT code, with the learned potential PET-MAD choosing the steps, 2 runs (69 atoms): 1,391 to 1,799 s each on 16 vCPUs (Intel Xeon).", "rev-vdW-DF2 relaxation of a slab in our DFT code (64 atoms): 29 s on 16 vCPUs (AMD EPYC).", "rev-vdW-DF2 single point on a slab in our DFT code, with a search for lower electronic states, 3 runs (64 to 69 atoms): 16 to 1,026 s each on 16 vCPUs (AMD EPYC, Intel Xeon).", "r²SCAN+rVV10 single point on a slab in our DFT code, with a search for lower electronic states, 2 runs (64 to 69 atoms): 130 to 254 s each on 16 vCPUs (AMD EPYC, Intel Xeon).", "optB88-vdW single point on a slab in our DFT code, with a search for lower electronic states, 2 runs (64 to 69 atoms): 32 to 46 s each on 16 vCPUs (AMD EPYC).", "RPBE single point on a slab in our DFT code, with a search for lower electronic states, 2 runs (64 to 69 atoms): 24 to 42 s each on 16 vCPUs (AMD EPYC).", "searches for saddles and their ends with a learned potential, and not DFT (69 atoms): 13 s on one shared H100.", "rev-vdW-DF2 force constants of an adsorbate by finite differences in our DFT code (69 atoms): 378 s on 16 vCPUs (AMD EPYC)."]}